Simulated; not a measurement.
{"formula": "MgZnGeO4", "space_group": "P4_122", "property": "refractive index and optical absorption", "method": {"name": "r²SCAN by independent particles, moved to HSE06's gap, without excitons, local fields, phonons or spin–orbit coupling", "program": "dft", "known_error": "In our tests on 54 crystals with direct gaps over 1.2 eV, it missed the refractive index measured below the gap by 3% on average, while Abbe numbers were about a quarter too high, and absorption near the edge was often only half the measured."}, "notes": ["The remaining notes are on the crystal's structure and ground state.", "The gap in r²SCAN is typically 20 to 30% too narrow, by our tests."], "caution": "The crystal's structure or ground state is in some doubt; see the notes after the results.", "values": {"refractive_index_at_long_wavelengths": 1.83, "electronic_permittivity": 3.36, "refractive_index_at_589_nm": 1.86, "birefringence_at_long_wavelengths": 0.002, "birefringence_at_589_nm": 0.002, "abbe_number": 44, "onset_of_direct_absorption_at_1_per_μm_eV": 4.89, "onset_above_band_gap_eV": 0.73, "onset_of_direct_absorption_at_10_per_μm_eV": 5.38, "direct_absorption_at_589_nm_per_μm": 0, "efficiency_of_an_ideal_solar_cell_0.5_μm_thick_by_direct_absorption_percent": 0.0}, "structure": {"cell": {"a": 5.86, "c": 8.291}, "sites": [["Mg", "4a", 0, 0.2515, 0], ["Zn", "4b", 0.5, 0.2509, 0], ["Ge", "4c", 0.2478, 0.2478, 0.375], ["O", "8d", 0.0015, 0.2467, 0.2491], ["O", "8d", 0.2468, 0.5022, 0.0027]], "relaxed_in": "r²SCAN", "starting_structure": "a calculated one from the Open Quantum Materials Database"}, "ground_state": {"method": "r²SCAN", "program": "dft", "energy_above_hull_meV_per_atom": 33, "magnetic_order": "none"}, "notes_on_the_results": {"notes": ["Every transition is moved up by 1.24 eV, which makes the least direct gap 4.17 eV, as in HSE06. That is also its band gap.", "The transition across r²SCAN's least direct gap, at Γ, is forbidden or nearly so: its Kane energy 2|p|²/m is under 0.01 eV. The first transition at that point whose mean Kane energy is 1 eV or more lies 0.75 eV higher.", "Direct absorption that is under 1 per μm, but can still matter in a thick piece, begins at the least direct gap of 4.17 eV.", "The polarisations' onsets lie close together: their spread, from where one reaches 1 per μm to where all do, is 0.01 eV.", "Up to 11 eV, the mean ε₂, smoothed by 0.1 eV, has peaks of 1.9 at 7.1 eV and 3.2 at 10.0 eV.", "The onsets share the error of HSE06's gap. In our tests on crystals other than halides to which it gave 4 to 6 eV, HSE06 missed 14 measured band gaps by 0.4 eV on average, nearly always too narrow, and 28 edges of absorption by as much, either way.", "The remaining notes are on the crystal's structure and ground state.", "The crystal lies 33 meV per atom above another structure of this formula, one from OQMD in space group P4_122 too but with its atoms arranged differently."]}, "run_times": {"this_property": ["HSE06 single point with band energies (28 atoms, 32 k-points, bands at 1 k-point): 41 s on 16 vCPUs (Intel Xeon).", "r²SCAN single point with independent-particle optics (28 atoms, 64 k-points, 189 bands, k·p interpolation between the k-points): 48 s on 4 vCPUs (AMD EPYC).", "r²SCAN single point with independent-particle optics (28 atoms, 64 k-points, 1 k-point for the optics, 40 empty bands): 23 s on 4 vCPUs (AMD EPYC).", "Together these used 16 vCPU-minutes."]}}